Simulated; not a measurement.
{"formula": "NH4Y(C2O4)(SO4)·H2O", "space_group": "P2_1/c", "property": "point defect", "of": {"defect": "C vacancy", "site": ["C", "4e", 0.4138, 0.036, 0.7793]}, "method": {"name": "r²SCAN+rVV10 supercell at one k-point, searched from several starting structures in PBEsol, corrected for its size, and set against HSE06's band edges", "program": "VASP 6.6.1, with our DFT code for the band edges and the permittivity, and pydefect 0.10.1 for the correction"}, "notes": ["Charges from +2 to −4 were calculated, in a supercell of 160 atoms whose images lie 10.7 Å apart. There, at one mean-value k-point, away from Γ, VASP relaxed 42 defect structures with PBEsol, and then, with r²SCAN+rVV10, the best at each charge that the defect held. A relaxation stops, often at its first step in the second functional, once it is predicted to gain under 4 meV more in the first or 8 meV in the second, and that gain is counted. One that runs out of steps may have up to 50 meV left. The size correction (after Kumagai and Oba) uses a static permittivity of 6.4 to 9.0 by axis. Of two sites it is on the one that is lowest at a charge of −4, by 0.15 eV in PBEsol. Its other charges were started only there, and on another site its levels may differ.", "Only the nearest neighbours are listed, so longer bonds may be left out.", "The remaining notes are on the crystal's structure and ground state.", "The gap in r²SCAN+rVV10 is typically 20 to 30% too narrow, by our tests."], "caution": "Some of these results are doubtful; see the notes after them.", "values": {"stable_charges": null, "transition_levels": null, "formation_energy_with_fermi_level_at_valence_band_top_eV": null, "formation_energy_with_fermi_level_in_mid_gap_eV": null}, "structure": {"cell": {"a": 6.527, "b": 8.508, "c": 14.567, "beta": 113.03}, "sites": [["N", "4e", 0.0379, 0.156, 0.3061], ["H", "4e", 0.0403, 0.0309, 0.9253], ["H", "4e", 0.0349, 0.5932, 0.258], ["H", "4e", 0.0838, 0.6884, 0.1685], ["H", "4e", 0.1139, 0.2489, 0.7896], ["H", "4e", 0.1524, 0.086, 0.3586], ["H", "4e", 0.2771, 0.0277, 0.9242], ["Y", "4e", 0.3309, 0.244, 0.5875], ["C", "4e", 0.365, 0.531, 0.7334], ["C", "4e", 0.4138, 0.036, 0.7793], ["S", "4e", 0.2671, 0.6669, 0.0268], ["O", "4e", 0.0522, 0.7384, 0.963], ["O", "4e", 0.1844, 0.0832, 0.9528], ["O", "4e", 0.2155, 0.0523, 0.1711], ["O", "4e", 0.2558, 0.0051, 0.5062], ["O", "4e", 0.266, 0.1262, 0.7236], ["O", "4e", 0.3134, 0.6939, 0.1329], ["O", "4e", 0.3499, 0.6076, 0.8038], ["O", "4e", 0.3968, 0.5528, 0.3452], ["O", "4e", 0.4461, 0.7392, 1.0032]], "relaxed_in": "r²SCAN+rVV10", "starting_structure": "a calculated one from the Materials Project"}, "ground_state": {"method": "r²SCAN+rVV10", "program": "our DFT code", "energy_above_hull_meV_per_atom": 12, "magnetic_order": "none"}, "notes_on_the_results": {"notes": ["The band edges are HSE06's, by our DFT code, 5.2 eV apart. Aligned by the mean electrostatic potential, HSE06's valence-band top lies 0.81 eV below r²SCAN+rVV10's, and its conduction-band bottom 0.52 eV above r²SCAN+rVV10's, whose gap is 3.89 eV with the supercell's settings. Unless it is said below, a deep level stays put while those edges move, so its depth changes by that edge's shift.", "The defect's levels aren't settled, since at a charge of +2 and −2 a run didn't finish or didn't settle.", "The study goes on without counting those runs of the defect, so none of the numbers below is settled. As the Fermi level rises through the gap, the defect's charge goes from +1 to 0, then −2. (+1/0) lies 1.14 eV above the valence-band top and 4.08 eV below the conduction-band bottom. (0/−2) lies 3.06 eV above the valence-band top and 2.17 eV below the conduction-band bottom. It takes more than one electron at once, but there the charge −1 lies 0.07 eV higher, so near that a negative U isn't shown.", "At a charge of −2, one H atom nearby moves 1.0 Å towards the site, and then has 1 O at 1.05 Å, while 3 other H atoms move 0.6 to 0.8 Å, and 5 atoms have between them formed 2 H–O bonds of 1.01 to 1.05 Å and 1 C–O bond of 1.29 Å. At a charge of 0, one O atom nearby moves 1.2 Å, into the empty site, and then has 1 C at 1.35 Å and 1 O at 1.46 Å. At a charge of +1, with one unpaired electron and 88% of the atoms' spin on two O, one O atom nearby moves 1.2 Å, into the empty site, and then has 1 O at 1.32 Å and 1 C at 1.51 Å.", "Formation energy, not settled: 2.92 eV with the Fermi level in mid-gap (1.78 eV at the valence-band top and −1.42 eV at the conduction-band bottom), with a chemical potential, counted from the element at 0 K, of 0.00 eV for C, in equilibrium with elemental C, solid CO₂ from the Materials Project, solid Y₂(CO₃)₃ (structure by analogy), solid NH₄HCO₃ from the Materials Project, solid Y₂(SO₄)₃·8H₂O from the Materials Project and solid NH₄Y(SO₄)₂·H₂O. By these energies the crystal can't form from H₂, N₂ and O₂ at 1000 K and 1 bar (−0.71 eV for H, −1.03 eV for N and −1.10 eV for O), so, of the growths that its competing phases allow, the one that needs the least of those gases is taken, whether or not it is the best. Where the energy is below zero, the defect would form until it had moved the Fermi level. These energies put the crystal 12 meV per atom above its competing phases of other formulas, which is within the functional's error, so it is taken as level with them, which narrows the chemical potentials' range or fixes them.", "At a charge of −2 the defect can capture a hole from the valence-band top, which frees 2.99 eV. Its luminescence isn't settled, since its levels aren't, so these numbers are only for information. The atoms then move, by 4.0 amu^½ Å in mass-weighted distance, and give 1.62 eV to phonons, so the emission peaks at 1.37 eV. Of that relaxation, 0.39 eV is the correction for the cell's size, mostly for the ions' polarisation beyond it. The motion and its forces are only those within the cell. By the forces that set off that motion, the phonons' mean energy is 42 meV, and so the Huang–Rhys factor is 39. That makes the band 0.61 eV wide at half its height in the cold, and 0.75 eV at 300 K. The two states' parabolas cross 0.29 eV up, which is the classical barrier to capture without light. Any error in HSE06's gap passes into these energies. This capture is at the level (−1/−2), 2.99 eV above the valence-band top and 2.24 eV below the conduction-band bottom. That isn't among the levels above, since the state at a charge of −1 misses being stable by 0.07 eV where it comes nearest. In that state, with one unpaired electron and 68% of the atoms' spin on one O, one H atom nearby moves 1.0 Å, and then has 1 N at 1.06 Å, while 3 other H atoms move 0.6 to 0.9 Å towards the site, and 4 atoms have between them formed 1 H–O bond of 1.08 Å and 1 C–O bond of 1.30 Å.", "At a charge of +2 and −2 at least one starting structure didn't settle, or rearranged the whole cell, and is left out. At the higher charges, the vacancy's holes can bond the anions around it in many ways. So further starting structures brought those anions together, or moved one towards the empty site. The most promising new structures, if any, were also relaxed in r²SCAN+rVV10, and count where it finds them clearly lower. A still lower one isn't ruled out."], "on_the_method": {"known_error": "This sort of defect wasn't checked systematically, but donors' levels deeper than 0.1 eV were 0.4 eV from measured ones on average, and anion vacancies' 0.6 eV; formation energies were 0.5 eV off for Schottky and Frenkel pairs, nearly all in halides, and a like calculation of neutral oxygen vacancies was 0.8 eV off."}}, "run_times": {"this_property": ["Our DFT code, r²SCAN single point, 2 runs (80 atoms): 9 s (18 k-points) and 20 s (48 k-points) on 16 vCPUs (AMD EPYC).", "Our DFT code, r²SCAN single point with band energies, 3 runs (80 atoms): from 13 s (18 k-points, bands at 5 k-points) to 25 s (18 k-points, bands at 42 k-points) on 16 vCPUs (AMD EPYC), summing to 55 s.", "Our DFT code, HSE06 single point with band energies (80 atoms, 8 k-points, bands at 2 k-points): 2.9 min on 32 vCPUs (AMD EPYC).", "Our DFT code, r²SCAN DFPT Γ-point phonons, permittivity and Born charges with their ground state (80 atoms, 18 k-points, further k-points of its own for the field's response): 5.8 min on 16 vCPUs (AMD EPYC).", "pydefect, finite-size charge corrections, 44 runs: 2 to 5 s each on 4 vCPUs, summing to 2.1 min.", "Its runs, timed or not, include those on the perfect crystal, and any on an element, but not those behind its hull of competing phases."]}}